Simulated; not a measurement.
{"formula": "LiSr2ReN4", "space_group": "P2_1/m", "property": "spin–orbit splittings at the band edges", "method": {"name": "r²SCAN with spin–orbit coupling", "program": "dft", "known_error": "In our tests on 11 semiconductors with no atom heavier than tellurium, r²SCAN's split-off energies were typically 5% under the measured ones (in Carrier and Wei, arXiv:cond-mat/0403409), while its gaps are usually too narrow, and its spin splittings have had only one test against measurement (Sakano et al., arXiv:1205.3005)."}, "notes": ["The bands, and so the gap, were made self-consistent with spin–orbit coupling, with no atom moved.", "The crystal has an inversion, which with time reversal keeps every level twofold, so no band's spins are split.", "Coordinates of k are in the reciprocal axes of the conventional cell.", "The remaining notes are on the crystal's structure and ground state.", "The gap in r²SCAN is typically 20 to 30% too narrow, by our tests."], "structure": {"cell": {"a": 6.167, "b": 5.852, "c": 6.888, "beta": 106.51}, "sites": [["Li", "2e", 0.1904, 0.25, 0.3106], ["Sr", "2e", 0.7175, 0.25, 0.4311], ["Sr", "2e", 0.7614, 0.25, 0.9432], ["Re", "2e", 0.2168, 0.25, 0.798], ["N", "2e", 0.3817, 0.25, 0.0625], ["N", "2e", 0.3994, 0.25, 0.6283], ["N", "4f", 0.0302, 0.0054, 0.7482]], "relaxed_in": "r²SCAN", "starting_structure": "a calculated one from the Materials Project"}, "values": {"r²SCAN_gap_without_the_coupling_eV": 2.2, "r²SCAN_gap_with_the_coupling_eV": 2.21, "valence_top_at": "near k = (0.46, 0, −0.25)", "conduction_bottom_at": "Γ", "valence_spin_splitting_meV": 0, "valence_spin_splitting_coefficient_α_eV_Å": 0, "conduction_spin_splitting_meV": 0, "conduction_spin_splitting_coefficient_α_eV_Å": 0}, "ground_state": {"method": "r²SCAN", "program": "dft", "energy_above_hull_meV_per_atom": 0, "magnetic_order": "none"}, "notes_on_the_results": {"notes": ["Without the coupling, neither edge is a threefold level that lies clear of the other bands, so no split-off energy is given."]}, "run_times": {"this_property": ["r²SCAN+SOC single point with band energies (16 atoms, 40 k-points, with a search for the band edges over many further k-points): 12 s on 16 vCPUs (AMD EPYC)."]}}